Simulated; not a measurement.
{"formula": "Y2V2O7", "space_group": "Fd-3m", "property": "core-level shift in X-ray photoemission", "of": {"line": "Y 3d", "reference": "yttrium, in space group 194"}, "method": {"name": "r²SCAN without a U or spin–orbit coupling, with a core electron lifted to the Fermi level on one atom in a supercell of 88 atoms, and the valence electrons relaxed (ΔSCF). Our own script subtracts the reference crystal's result", "program": "VASP 6.6.1", "known_error": "Our only tests on magnets were ten lines of Fe, Co, Ni, NiO, Co₃Sn₂S₂, CuBi₂O₄ and VN (to which r²SCAN gives moments), of which divalent Cu's lay 1.5 eV below the measured one, and the others from 0.7 below to 0.4 above, while in ionic oxides without moments most lines were about 1 eV too high."}, "notes": ["A positive shift is a higher binding energy than the reference's. The initial-state part is from the level's depth in the ground state, and the screening part is positive where the hole is screened less well than in the reference. Satellites, vibrations and surfaces are left out.", "The level's depth is from the crystal's own cell, and the screening part from two runs of the supercell with the same settings, with the hole and without. There the hole's atom is a species of its own, and the others may have softer PAW files.", "The reference was calculated at its measured structure.", "The remaining notes are on the crystal's structure and ground state.", "r²SCAN+U can choose the wrong magnetic order, or give one to a crystal that really has none.", "A U can give moments to a compound with one d electron that really has none, as it does the metal SrVO₃, and VO₂, whose ions really pair."], "caution": "Some of these results are doubtful; see the notes after them.", "structure": {"origin_choice": 2, "cell": {"a": 10.002}, "sites": [["Y", "16c", 0, 0, 0], ["V", "16d", 0.5, 0.5, 0.5], ["O", "8a", 0.125, 0.125, 0.125], ["O", "48f", 0.4201, 0.125, 0.125]], "relaxed_in": "r²SCAN+U (U = 1 eV on V)", "starting_structure": "a calculated one from the Materials Project"}, "values": {"binding_energy_from_the_fermi_level_eV": 156.51, "binding_energy_shift_eV": 0.71, "initial_state_part_eV": -1.18, "screening_part_eV": 1.89, "counted_from": "the Fermi level", "reference_counted_from": "the Fermi level"}, "ground_state": {"method": "r²SCAN+U", "program": "our DFT code", "energy_above_hull_meV_per_atom": 40, "magnetic_order": "ferromagnetic"}, "notes_on_the_results": {"notes": ["The spins were started in the crystal's ferromagnetic order, but without its U. The reference, yttrium, is calculated with no moments allowed, so any shift includes what the moments themselves do.", "A magnetic oxide or halide that has no gap here may be a false metal, whose orbitals can rearrange throughout the supercell once the hole lowers the symmetry, and so make the hole too cheap. A cell of 22 atoms gives the same cost within 0.2 eV, which shows no sign of such a rearrangement. It doesn't tell whether the real crystal has a gap.", "Its ground state has a gap, but any that it has in VASP's r²SCAN is too narrow to be told from none on this mesh, so it is treated as a metal.", "The remaining notes are on the crystal's structure and ground state.", "Learned potentials relaxed some other structures of this formula and put them higher, and DFT didn't calculate them, so one may still be lower."]}, "run_times": {"this_property": ["VASP, r²SCAN ground state with its core levels, 2 runs: 54 s (2 atoms, 3,888 k-points) and 7.0 min (22 atoms, 6×6×6 k-mesh, spin-polarised) on 16 vCPUs.", "VASP, r²SCAN ΔSCF core-level binding energy from a ground state and a core-hole run, 3 runs: from 5.2 min (22 atoms, 5×5×5 k-mesh, spin-polarised) to 20 min (88 atoms, 3×3×3 k-mesh, spin-polarised) on 16 vCPUs (AMD EPYC), summing to 35 min.", "Together these used 11 vCPU-hours.", "Its runs, timed or not, include those on its reference."]}}